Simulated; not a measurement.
{"formula": "BaAgAs", "space_group": "P6_3/mmc", "property": "vacancy", "of": {"defect": "Ba vacancy", "charge": 0}, "method": {"name": "r²SCAN+rVV10 supercell, relaxed in a fixed cell", "program": "dft", "known_error": "In 25 pure metals the vacancy's energy was 0.3 eV from the measured one on average and up to 1.1 eV off, and five vacancies other than O's in compounds with a gap were 0.2 to 1.1 eV too low; no alloy or metallic compound was checked, and of magnetic compounds only two oxides, whose O vacancies were 0.3 and 0.9 eV too high."}, "notes": ["It is in a supercell of 60 atoms that repeats every 12.0 Å.", "In the compound the chemical potential of Ba is at most its element's, and wherever it is lower, the vacancy costs less by as much.", "This functional tends to spread holes that may really be localised, with a distortion and a deep level, and no starting structure was made to localise a single one.", "Only the neutral defect was calculated, though in a crystal with a gap a charged one may cost less."], "caution": "Some of these results are doubtful; see the notes after them.", "values": {"formation_energy_with_its_atom_put_in_its_element_eV": 3.7, "the_same_with_no_atom_moved_eV": 4.07, "element_as": "bcc Ba (space group Im-3m)", "change_of_net_moment_muB": 0.0}, "structure": {"cell": {"a": 4.607, "c": 8.91}, "sites": [["Ba", "2a", 0, 0, 0], ["Ag", "2c", "1/3", "2/3", 0.25], ["As", "2d", "1/3", "2/3", 0.75]], "relaxed_in": "r²SCAN+rVV10", "starting_structure": "a measured one from the Crystallography Open Database"}, "ground_state": {"method": "r²SCAN+rVV10", "program": "dft", "energy_above_hull_meV_per_atom": 0, "magnetic_order": "none"}, "notes_on_the_results": {"notes": ["Relaxing moves the nearest atoms: 6 Ag by 0.11 Å inwards; 6 As by 0.10 Å outwards.", "The crystal's gap in r²SCAN+rVV10 is 0.39 eV, and the vacancy leaves 2.0 holes in the valence band or near it. Electrons or holes crowd the band of so small a cell, and an estimate of that, 0.75 eV, has been taken off the energy. Even so, the vacancy's energy can lie 0.5 eV from a lone one's.", "A learned potential (PET-OMat) gave DFT its first guess, and found no other low minimum by pushing the atoms around this vacancy. A further starting structure for DFT had a new bond between two of the vacancy's anions. That gave no clearly lower form.", "The remaining notes are on the crystal's structure and ground state.", "In r²SCAN+rVV10, a gap as narrow as this crystal's is often half the real one, or less."]}, "run_times": {"this_property": ["The learned potential PET-OMat, relaxations of a supercell with a vacancy (59 atoms, 1 defect position): 39 s on 16 vCPUs (AMD EPYC).", "r²SCAN+rVV10 relaxation in a fixed cell, 3 runs (9 k-points): from 31 s (60 atoms, 4 steps) to 1.7 min (59 atoms, 9 steps) on 16 vCPUs (AMD EPYC), summing to 2.8 min.", "r²SCAN+rVV10 single point, 6 runs (59 atoms): from 22 s (9 k-points) to 85 s (9 k-points, spin-polarised) on 16 vCPUs (AMD EPYC), summing to 6.0 min.", "r²SCAN+rVV10 single point, 2 runs (6 atoms): 8 s (90 k-points) and 16 s (360 k-points) on 4 vCPUs (AMD EPYC).", "Together these used 2.5 vCPU-hours.", "Its runs, timed or not, include those on the perfect crystal, but not any shared ones behind its element's energy."]}}